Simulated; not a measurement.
{"reaction": "SiH3(SMe) → SiH2 + MeSH", "what": "Reductive elimination of H–SMe from (methanethiolato)silane, in the gas", "ligands": {"SMe": "methanethiolato"}, "about": "Each species is calculated as one uncharged molecule in vacuum, in its lowest form found, whatever its form in a real solid, liquid or vapour. Molecules are chosen to fill series, and some have never been made.", "series": ["Reductive elimination of H–SMe from MH3(SMe), in the gas", "Reductive elimination of H–X from SiH3X, in the gas"], "method": {"program": "The DFT code, in Gaussian basis sets, with all electrons and scalar relativity (X2C).", "structures": "Shapes, conformers and spins were searched with the learned potential OrbMol-v2. The lowest few of each spin were then relaxed in PBE0-D3(BJ), which also gave the harmonic vibrations. That used x2c-TZVPPall on C and H, and the energies' basis on other atoms.", "energies": "Single points on those structures, each with a search for lower electronic states, in x2c-TZVPPall (quadruple zeta from K on) with added diffuse functions, and with no counterpoise correction. Open shells are unrestricted, and so is a singlet where that lowers it. Each species has the spin that is lowest in ωB97M-V, which is the main method. ωB97M(2) is a double hybrid.", "CCSD(T)": "On restricted Hartree–Fock orbitals, in x2c-TZVPPall, plus MP2's change on going to x2c-QZVPPall with added diffuse functions. Hf to Hg instead have cc-pwCVTZ-PP and cc-pwCVQZ-PP, with core potentials. The valence is correlated, with any shells just under it, and the rest is frozen. It isn't extrapolated to a complete basis.", "thermal_terms": "An ideal gas at 1 bar, of rigid rotors with PBE0-D3(BJ)'s unscaled harmonic vibrations. The entropy of modes under about 100 cm⁻¹ is damped by Grimme's formula. Only one conformer counts, so entropies and free energies of floppy molecules are rough. All the methods share these terms, and the spin–orbit shift.", "charges_and_bond_orders": "Intrinsic charges and spin populations come from the DFT code's own form of intrinsic atomic orbitals, and bond orders are Wiberg–Mayer indices in similar orbitals.", "spin_orbit_coupling": "Only degenerate radicals' first-order lowering is counted, from their PBE0 orbitals, or for a free atom from the DFT code's built-in PBE atom."}, "check_against_measurements": "This reaction counts as unchecked, as the check had too few cases like it. On 16 measured enthalpies of reductive elimination (of H2, CH4, SiH4 or a halogen, mostly from groups 13 and 14), ωB97M-V is off by a mean of 11 kJ/mol (3.7%), and passes the marks that were set beforehand.", "check_of_the_search": "Of 139 random reactions that were searched again, with 2.5 times the effort and other random starts, 0 of 263 species and 2 of 32 saddles came out over 4 kJ/mol lower. The largest fall in a barrier was 41 kJ/mol (13%). The reaction enthalpies moved by a mean of 0.1 kJ/mol (0.04%). That leaves out 1 whose repeat hadn't ended.", "products_less_reactants": {"enthalpy_at_298_K_kJ_per_mol": {"ωB97M-V": 272.7, "PBE0-D3(BJ)": 291.4, "r²SCAN-D4": 298.8, "ωB97M(2)": 277.5, "CCSD(T)": 274.4}, "agreement": "The 5 values agree on its sign. They span 26 kJ/mol, or 10% of ωB97M-V's.", "its_parts_kJ_per_mol": {"ωB97M-V electronic energy": 283.9, "spin–orbit shift": 0.0, "PBE0-D3(BJ) zero-point energy": -15.8, "heating to 298 K": 4.6}, "PBE0-D3(BJ)_entropy_at_298_K_J_per_mol_K": 150, "ωB97M-V_Gibbs_energy_at_1_bar_kJ_per_mol": {"298 K": 228, "500 K": 197, "700 K": 167}, "D3(BJ)_dispersion's_part_of_PBE0's_value_kJ_per_mol": 7.4}, "barrier": {"path": "One step, in the reactant's spin, in which a hydrogen moves from the centre to the ligand, which leaves. No other mechanism was searched, and one may be faster.", "search": "It's the lowest found in 16 tries with the learned potential OrbMol-v2, refined in PBE0-D3(BJ). It was followed downhill to both sides in PBE0-D3(BJ) too.", "check_against_measurements": "This reaction counts as unchecked, as the check had too few cases like it. A check on 9 measured activation energies (of β-hydride elimination from alkyls of B, Al and Ga, and of the decay of SiH4, Si2H6 and GeH4) missed its marks, as only 5 gave a saddle in PBE0. With ωB97M-V added for such saddles, 9 of the same cases give one, and ωB97M-V is off by a mean of 10 kJ/mol (6.3%), and most on Si2H6, whose saddle lies under its products. Its changes between like molecules are 83% off, and too few are clear for a verdict.", "notes": ["In enthalpy the saddle lies below the separate products, so parting those takes more than this barrier."], "from_the_separate_reactants_to_the_saddle_without_tunnelling": {"enthalpy_at_298_K_kJ_per_mol": {"ωB97M-V": 252.2, "PBE0-D3(BJ)": 235.9, "r²SCAN-D4": 231.7, "ωB97M(2)": 257.1, "CCSD(T)": 251.2}, "agreement": "The 5 values agree on its sign. They span 25 kJ/mol, or 10% of ωB97M-V's.", "its_parts_kJ_per_mol": {"ωB97M-V electronic energy": 262.6, "spin–orbit shift": 0.0, "PBE0-D3(BJ) zero-point energy": -10.1, "heating to 298 K": -0.3}, "PBE0-D3(BJ)_entropy_at_298_K_J_per_mol_K": 4, "ωB97M-V_Gibbs_energy_at_1_bar_kJ_per_mol": {"298 K": 251, "500 K": 250, "700 K": 249}, "D3(BJ)_dispersion's_part_of_PBE0's_value_kJ_per_mol": -0.6}, "saddle_in_PBE0-D3(BJ)": {"imaginary_wavenumber_cm⁻¹": 805, "breaking": [{"bond": "Si–H", "length_Å": 1.683, "order": 0.5}, {"bond": "Si–S", "length_Å": 2.418, "order": 0.81}], "forming": [{"bond": "S–H", "length_Å": 1.561, "order": 0.47}], "moving_hydrogen's_intrinsic_charge_e": 0.08, "centre's_intrinsic_charge_e": 0.14, "atoms_Å": "Si 0.000 0.000 0.000; H -0.578 -0.372 -1.536; H 0.229 1.479 0.075; H -0.729 -0.327 1.271; C -2.662 -1.389 -0.890; S -2.003 0.231 -1.335; H -3.210 -1.311 0.047; H -3.317 -1.741 -1.683; H -1.836 -2.094 -0.758"}}, "rates": {"method": "Transition-state theory for this one path, with no tunnelling or recrossing. It's capped where the step or its reverse would outrun the collisions of hard spheres 5 Å across. It's the forward rate alone, in the high-pressure limit, so a small molecule at a reactor's pressure can be far slower, and a surface far faster. The rates aren't checked against measurements, and an error of 10 kJ/mol changes one 8-fold at 300 °C. The methods share their entropies, whose error can be tenfold too, and isn't in the spread.", "200 °C": {"log10_of_the_rate_per_s": {"ωB97M-V": -14.6, "PBE0-D3(BJ)": -14.3, "r²SCAN-D4": -15.2, "ωB97M(2)": -15.2, "CCSD(T)": -14.5}, "spread_across_methods_in_powers_of_ten": 0.8, "in_ωB97M-V": {"set_by": "the saddle", "ΔH_kJ_per_mol": 252, "log10_of_the_prefactor_of_exp(−ΔH/RT)_per_s": 13.2}}, "300 °C": {"log10_of_the_rate_per_s": {"ωB97M-V": -9.7, "PBE0-D3(BJ)": -8.8, "r²SCAN-D4": -9.4, "ωB97M(2)": -10.1, "CCSD(T)": -9.6}, "spread_across_methods_in_powers_of_ten": 1.4, "in_ωB97M-V": {"set_by": "the saddle", "ΔH_kJ_per_mol": 251, "log10_of_the_prefactor_of_exp(−ΔH/RT)_per_s": 13.2}}, "400 °C": {"log10_of_the_rate_per_s": {"ωB97M-V": -6.2, "PBE0-D3(BJ)": -4.9, "r²SCAN-D4": -5.4, "ωB97M(2)": -6.6, "CCSD(T)": -6.1}, "spread_across_methods_in_powers_of_ten": 1.6, "in_ωB97M-V": {"set_by": "the saddle", "ΔH_kJ_per_mol": 251, "log10_of_the_prefactor_of_exp(−ΔH/RT)_per_s": 13.3}}}, "species": [{"species": "SiH3(SMe)", "name": "(methanethiolato)silane", "formula": "CH6SSi", "spin": "singlet", "starts_relaxed": {"by the learned potential": 16, "by DFT, until clearly higher": 1}, "in_PBE0-D3(BJ)": {"bonds_to_the_centre": [{"ligand": "H", "count": 3, "distances_Å": {"Si–H": 1.482}, "bond_order": 0.96, "relaxed_force_constant_N_per_m": 287, "ligand's_intrinsic_charge_e": -0.1}, {"ligand": "SMe", "count": 1, "distances_Å": {"Si–S": 2.125}, "bond_order": 1.0, "relaxed_force_constant_N_per_m": 251, "ligand's_intrinsic_charge_e": -0.19}], "angles_degrees": {"H–Si–H": [108, 110], "H–Si–S": [106, 111]}, "centre's_charge_e": {"intrinsic": 0.56, "Bader": 2.68}, "dipole_moment_D": 1.43, "highest_filled_level_eV": -6.96, "orbital_gap_eV": 6.67, "zero_point_energy_kJ_per_mol": 167.4, "entropy_at_298_K_J_per_mol_K": 311, "strongest_harmonic_infrared_bands_[cm⁻¹,km/mol]": [[909, 256], [920, 40], [957, 61], [2205, 190], [2242, 85]], "atoms_Å": "Si 0.000 0.000 0.000; H 1.343 0.265 -0.569; H -0.753 1.273 0.153; H 0.126 -0.623 1.344; C -2.564 -1.485 -0.479; S -0.983 -1.308 -1.356; H -3.067 -0.524 -0.382; H -3.184 -2.149 -1.080; H -2.418 -1.932 0.503"}}, {"species": "SiH2", "name": "silylene", "formula": "H2Si", "spin": "singlet", "spins_tried": ["singlet", "triplet"], "starts_relaxed": {"by the learned potential": 14, "by DFT, until clearly higher": 6}, "in_PBE0-D3(BJ)": {"bonds_to_the_centre": [{"ligand": "H", "count": 2, "distances_Å": {"Si–H": 1.525}, "bond_order": 0.98, "relaxed_force_constant_N_per_m": 239, "ligand's_intrinsic_charge_e": -0.12}], "angles_degrees": {"H–Si–H": [91]}, "centre's_charge_e": {"intrinsic": 0.23, "Bader": 1.36}, "dipole_moment_D": 0.16, "highest_filled_level_eV": -6.89, "orbital_gap_eV": 3.77, "zero_point_energy_kJ_per_mol": 30.5, "entropy_at_298_K_J_per_mol_K": 208, "strongest_harmonic_infrared_bands_[cm⁻¹,km/mol]": [[1009, 74], [2042, 479]], "atoms_Å": "Si 0.000 0.000 0.000; H -1.239 -0.856 0.246; H 0.580 -1.053 -0.939"}}, {"species": "MeSH", "name": "methanethiol", "formula": "CH4S", "smiles": "CS", "spin": "singlet"}], "run_times": ["search over shapes, conformers and spins, with the learned potential OrbMol-v2, 3 runs (3 to 9 atoms): 11 to 16 s each on 4 vCPUs (AMD EPYC).", "PBE0-D3(BJ) relaxations and vibrations, in the DFT code, 3 runs (3 to 9 atoms): 23 to 41 s each on 4 vCPUs (AMD EPYC, Intel Xeon).", "single points in four functionals, with PBE0's charges and bond orders, in the DFT code, 4 runs (3 to 9 atoms): 11 to 37 s each on 4 vCPUs (AMD EPYC).", "CCSD(T) in a triple-zeta basis, and MP2 in a quadruple-zeta one, in the DFT code, 2 runs (9 atoms): 15 to 18 s each on 8 vCPUs (AMD EPYC).", "CCSD(T) in a triple-zeta basis, and MP2 in a quadruple-zeta one, in the DFT code, 2 runs (3 to 6 atoms): 5 to 13 s each on 4 vCPUs (AMD EPYC).", "search for the saddle point, with the learned potential OrbMol-v2 (9 atoms): 58 s on 4 vCPUs (AMD EPYC).", "PBE0-D3(BJ) saddle search and vibrations, in the DFT code (9 atoms): 78 s on 4 vCPUs (AMD EPYC)."]}